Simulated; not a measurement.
{"formula": "Cu6Zn3As4S12", "space_group": "R3", "property": "spin–orbit splittings at the band edges", "method": {"name": "r²SCAN with spin–orbit coupling", "program": "dft", "known_error": "In our tests on 11 semiconductors with no atom heavier than tellurium, r²SCAN's split-off energies were typically 5% under the measured ones (in Carrier and Wei, arXiv:cond-mat/0403409), while its gaps are usually too narrow, and its spin splittings have had only one test against measurement (Sakano et al., arXiv:1205.3005)."}, "notes": ["The bands, and so the gap, were made self-consistent with spin–orbit coupling, with no atom moved.", "Coordinates of k are in the reciprocal axes of the conventional cell.", "The remaining notes are on the crystal's structure and ground state.", "r²SCAN puts Cu's and Ag's filled d levels too high, so such a compound's gap is typically 0.6 to 1.1 eV too narrow, and can close."], "caution": "Some of these results are doubtful; see the notes after them.", "structure": {"cell": {"a": 13.43, "c": 9.141}, "sites": [["Cu", "9b", 0.037, 0.592, 0], ["Cu", "9b", 0.0526, 0.1674, 0.6776], ["Zn", "9b", 0.1067, 0.3584, 0.9963], ["As", "3a", 0, 0, 0.3121], ["As", "9b", 0.1629, 0.1168, 0.9969], ["S", "9b", 0.0311, 0.5977, 0.7501], ["S", "9b", 0.0453, 0.1694, 0.4274], ["S", "9b", 0.1052, 0.3551, 0.7393], ["S", "9b", 0.1921, 0.1317, 0.7541]], "relaxed_in": "r²SCAN", "starting_structure": "a calculated one from the Materials Cloud three-dimensional crystals database, as copied in the data set Massive Atomic Diversity"}, "values": {"r²SCAN_gap_without_the_coupling_eV": 0.92, "r²SCAN_gap_with_the_coupling_eV": 0.91, "valence_top_at": "Γ", "conduction_bottom_at": "near k = (0.02, 0.98, 0.1)", "valence_spin_splitting_meV": 0, "valence_spin_splitting_coefficient_α_eV_Å": 0.09, "conduction_spin_splitting_meV": 4}, "ground_state": {"method": "r²SCAN", "program": "dft", "energy_above_hull_meV_per_atom": 32, "magnetic_order": "none"}, "notes_on_the_results": {"notes": ["r²SCAN's gap with the coupling, 0.91 eV, is well under HSE06's with spin–orbit coupling, 1.63, which can make the spin splittings many times too large.", "Without the coupling, the valence edge at Γ has three levels within 151 meV. With it, the second pair of levels there lies 26 meV lower than the first, and the third 166 meV lower. The closest fit to one threefold level has a split-off energy of 35 meV. That doesn't count as a value, since unrelated levels can fit so small an energy by chance.", "Without the coupling, the conduction edge isn't a threefold level that lies clear of the other bands, so it gets no split-off energy.", "Spins at the valence edge: the band's two branches lie within 1 meV of each other. Near Γ they part by 2αk, with a linear coefficient α of 0.09 eV Å along [0 0 1] and next to nothing across it. The spins keep mostly to one axis, along [0 0 1]. Their component along it makes up 100% of their squared length, with each direction of k weighted by its splitting squared. Rashba's pattern makes up 0% of the spins' squared length, with the same weights.", "Spins at the conduction edge: the band's two branches lie 3.7 meV apart. The edge is a valley away from the k-points at which time reversal makes them meet, so it has no linear coefficient."]}, "run_times": {"this_property": ["r²SCAN+SOC single point with band energies (25 atoms, 3×3×3 k-mesh, with a search for the band edges over many further k-points): 1.8 min on 16 vCPUs (AMD EPYC)."]}}